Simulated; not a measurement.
{"formula": "Rb2Np3ZrO12", "space_group": "R-3m", "property": "Bader charges", "method": {"name": "r²SCAN+U (U = 1 eV on Np), with Bader's analysis of the density", "program": "our DFT code", "known_error": "In our tests on over 100 crystals, our DFT code's and VASP's mean charges of an element differed by 0.01 e in the median, and by about 0.3 e at most, in perchlorates, where our DFT code's match a calculation with all the electrons."}, "notes": ["A Bader charge is not an oxidation state: in a salt it's usually smaller, and in an alloy it also counts how the atoms share the space.", "Our own script averages the atoms' charges, and gives any maximum of the density on a bond between two like atoms of a non-metal or metalloid to those atoms.", "The values leave out spin–orbit coupling.", "The remaining notes are on the crystal's structure and ground state.", "The ground state's moments on neptunium are the spins alone, without the orbital moments that spin–orbit coupling brings. The real moments on neptunium, and their order, may be quite different, or they may vanish.", "With spin–orbit coupling a gap in r²SCAN+U is usually too narrow, so it needn't be nearer the real one than the gap without.", "r²SCAN+U can choose the wrong magnetic order, or give one to a crystal that really has none."], "caution": "The crystal's structure or ground state is in some doubt; see the notes after the results.", "structure": {"cell": {"a": 7.84, "c": 18.407}, "sites": [["Rb", "6c", 0, 0, 0.3733], ["Np", "9d", 0.5, 0, 0.5], ["Zr", "3a", 0, 0, 0], ["O", "18h", 0.1283, 0.8717, 0.1901], ["O", "18h", 0.1278, 0.8722, 0.9371]], "relaxed_in": "r²SCAN+U (U = 1 eV on Np)", "starting_structure": "a calculated one from the Alexandria database"}, "values": {"mean_charges_e": {"Rb": 0.93, "Np": 2.88, "Zr": 2.72, "O": -1.1}, "mean_basin_volumes_Å3": {"Rb": 32.1, "Np": 14.0, "Zr": 10.1, "O": 17.0}}, "ground_state": {"method": "r²SCAN+U", "program": "our DFT code", "energy_above_hull_meV_per_atom": 44, "magnetic_order": "antiferromagnetic", "kind_of_order_is_decided_in_this_method": false}, "notes_on_the_results": {"notes": ["The remaining notes are on the crystal's structure and ground state.", "The magnetic order is undecided, since the lowest states are too close to rank with confidence.", "The ground state's band edges weren't searched for again with spin–orbit coupling, so its gap with that may be too wide."]}, "run_times": {"this_property": ["Our DFT code, r²SCAN+U single point with Bader charges (36 atoms, 64 k-points, spin-polarised): 1.9 min on 16 vCPUs (Intel Xeon)."]}}